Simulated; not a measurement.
{"formula": "MnFeGa", "space_group": "P6_3/mmc", "property": "magnetic ground state among collinear orders", "method": {"name": "r²SCAN", "program": "dft", "known_error": "On metals of V to Ni other than oxides and halides in our tests, it told rightly whether a magnet has a net moment or is an antiferromagnet in 82 of 96, made strong magnets' net moments 14% too large on average, and gave moments to 13 of 22 that have no magnetic order. Its competing phases and elements may have used any of our builds. Put on one zero, their energies agreed within 0.13 meV per atom in nine of ten, but about one magnetic run in fifty ended in another state."}, "notes": ["The moments are spins alone, and a site's is that within a sphere whose radius is about 0.4 of its atom's shortest bond.", "The polarisation is averaged over about 0.1 eV.", "Moments that are too large can reverse the polarisation's sign, as they do in iron.", "r²SCAN puts the magnetic metals Cr, Fe and Co too low in energy beside many of their compounds, so one that has been made can seem unstable, most of all where that element is among its competing phases.", "In our tests r²SCAN made most magnetic metals' net moments too large, a few by over half. A weak moment can be several times too large, and even a large one may not be real.", "r²SCAN's large moments on Mn made several metals' volumes over 5% too large in our tests."], "caution": "Some of these results are doubtful; see the notes after them.", "values": {"magnetic_order": "ferromagnetic", "kind_of_order_is_decided_in_this_method": true, "net_moment_μB_per_formula_unit": 5.99, "magnetisation_T": 1.75, "site_moments_μB": {"Mn": 3.49, "Fe": 2.65, "Ga": -0.11}, "spin_polarisation_at_fermi_level_percent": 70, "list_of_orders": [{"order": "parallel spins", "energy_meV_per_magnetic_atom": 0}, {"order": "spins opposed in all of the Mn–Mn pairs at 2.59 Å, half of the Fe–Mn pairs at 2.76 Å and none of the Fe–Fe pairs at 3.56 Å", "energy_meV_per_magnetic_atom": 71}, {"order": "spins opposed in none of the Mn–Mn pairs at 2.59 Å, 1/3 of the Fe–Mn pairs at 2.76 Å and 1/3 of the Fe–Fe pairs at 3.56 Å", "energy_meV_per_magnetic_atom": 72}, {"order": "Fe opposed to Mn (spins opposed in none of the Mn–Mn pairs at 2.59 Å, all of the Fe–Mn pairs at 2.76 Å and none of the Fe–Fe pairs at 3.56 Å) (2.1 μB on Fe)", "energy_meV_per_magnetic_atom": 192}]}, "structure": {"cell": {"a": 4.218, "c": 5.188}, "sites": [["Mn", "2a", 0, 0, 0], ["Fe", "2c", "1/3", "2/3", 0.25], ["Ga", "2d", "1/3", "2/3", 0.75]], "relaxed_in": "r²SCAN", "starting_structure": "a calculated one from the Open Quantum Materials Database"}, "ground_state": {"method": "r²SCAN", "program": "dft", "energy_above_hull_meV_per_atom": 72}, "notes_on_the_results": {"notes": ["By their coarse meshes of k-points, the list's energies can be several meV off.", "Another structure of this formula, one from OQMD in space group Pnma, lies 60 meV per atom below the crystal.", "This is the lowest state found from ten collinear starts. The list's distances and energies, per Mn or Fe atom, are from rougher runs with fewer k-points, on the structure relaxed from parallel spins. With the two compared states relaxed and with the full k-points, the best other state lies 29 meV per Mn or Fe atom higher. The list leaves out further states, from +72 up.", "The best other state, which lay at +71 meV per Mn or Fe atom in the rougher runs, has relaxed into a structure that differs from the ground state's by a strain of up to 1.4% and shifts of up to 0.22 Å. A start with parallel spins that is relaxed from there reaches no clearly lower form."]}}